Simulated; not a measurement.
{"formula": "MgH2F6", "space_group": "C2/c", "property": "band gap", "method": {"name": "HSE06, without phonons or spin–orbit coupling, but for the values that name the coupling", "program": "dft"}, "notes": ["Coordinates of k are in the reciprocal axes of the conventional cell."], "values": {"band_gap_eV": 6.81, "gap_type": "indirect", "valence_top_at": "Γ", "conduction_bottom_at": "zone-boundary point k = (0.5, 0.5, 0)", "least_direct_gap_eV": 6.87, "least_direct_gap_at": "zone-boundary point k = (0.5, 0.5, 0)", "band_gap_with_spin_orbit_eV": 6.8}, "structure": {"cell": {"a": 8.209, "b": 8.605, "c": 5.611, "beta": 107.14}, "sites": [["Mg", "4e", 0, 0.0816, 0.25], ["H", "8f", 0.2389, 0.1864, 0.718], ["F", "8f", 0.0729, 0.4563, 0.5581], ["F", "8f", 0.1212, 0.0839, 0.616], ["F", "8f", 0.1727, 0.2304, 0.2064]], "relaxed_in": "r²SCAN", "starting_structure": "a calculated one from the Alexandria database"}, "ground_state": {"method": "r²SCAN", "program": "dft", "energy_above_hull_meV_per_atom": 16, "band_gap_eV": 4.53, "magnetic_order": "none"}, "notes_on_the_results": {"notes": ["The gap with spin–orbit coupling is HSE06's, less the 0.01 eV that the coupling takes from the gap in r²SCAN on this structure."], "on_the_method": {"known_error": "In our tests on 19 halides to which it gave over 6 eV, HSE06 was 2 eV narrower than the measured gap on average."}}, "run_times": {"this_property": ["HSE06 single point with band energies (18 atoms, 36 k-points, bands at 7 k-points): 10 s on 16 vCPUs (AMD EPYC).", "r²SCAN+SOC single point with band energies (18 atoms, 48 k-points, with a search for the band edges over many further k-points): 12 s on 16 vCPUs (AMD EPYC).", "Together these used 5.9 vCPU-minutes.", "Of these, the runs added for a study of the band edges with spin–orbit coupling (methods run: r²SCAN+SOC) used 3.2 vCPU-minutes.", "A calculation may also rest on runs that weren't added for it."]}}